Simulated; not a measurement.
{"formula": "Sr2BN2H", "space_group": "Pnma", "property": "spin–orbit splittings at the band edges", "method": {"name": "r²SCAN with spin–orbit coupling", "program": "dft", "known_error": "In our tests on 11 semiconductors with no atom heavier than tellurium, r²SCAN's split-off energies were typically 5% under the measured ones (in Carrier and Wei, arXiv:cond-mat/0403409), while its gaps are usually too narrow, and its spin splittings have had only one test against measurement (Sakano et al., arXiv:1205.3005)."}, "notes": ["The bands, and so the gap, were made self-consistent with spin–orbit coupling, with no atom moved.", "The crystal has an inversion, which with time reversal keeps every level twofold, so no band's spins are split.", "Coordinates of k are in the reciprocal axes of the conventional cell.", "The remaining notes are on the crystal's structure and ground state.", "The gap in r²SCAN is typically 20 to 30% too narrow, by our tests."], "values": {"r²SCAN_gap_without_the_coupling_eV": 3.37, "r²SCAN_gap_with_the_coupling_eV": 3.37, "valence_top_at": "Γ", "conduction_bottom_at": "zone-boundary point k = (0, 0.5, 0.5)", "valence_spin_splitting_meV": 0, "valence_spin_splitting_coefficient_α_eV_Å": 0, "conduction_spin_splitting_meV": 0, "conduction_spin_splitting_coefficient_α_eV_Å": 0}, "structure": {"cell": {"a": 9.897, "b": 3.913, "c": 10.193}, "sites": [["Sr", "4c", 0.0275, 0.25, 0.1609], ["Sr", "4c", 0.1784, 0.25, 0.5176], ["B", "4c", 0.2272, 0.25, 0.8262], ["N", "4c", 0.1458, 0.25, 0.9323], ["N", "4c", 0.3165, 0.25, 0.7287], ["H", "4c", 0.4535, 0.25, 0.0999]], "relaxed_in": "r²SCAN", "starting_structure": "a guess, made by putting other elements into another crystal's structure, and relaxing or resizing it with learned potentials"}, "ground_state": {"method": "r²SCAN", "program": "dft", "energy_above_hull_meV_per_atom": 0, "magnetic_order": "none"}, "notes_on_the_results": {"notes": ["Without the coupling, neither edge is a threefold level that lies clear of the other bands, so no split-off energy is given."]}, "run_times": {"this_property": ["r²SCAN+SOC single point with band energies (24 atoms, 24 k-points, with a search for the band edges over many further k-points): 12 s on 16 vCPUs (AMD EPYC)."]}}